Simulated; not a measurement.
{"formula": "MnOF2", "space_group": "P2_1/c", "property": "electric field gradients and quadrupole couplings", "method": {"name": "r²SCAN+U (U = 1.7 eV on Mn)", "program": "dft", "known_error": "In our tests on 74 crystals, none a known magnet or with a U, 83 quadrupole couplings lay typically 10% from the measured ones, but small ones can be far off, and in four salts with nearly degenerate d orbitals Fe's Mössbauer splittings were mostly 1.6 to 3 times too large."}, "notes": ["The gradients are for atoms at rest. Vzz is the tensor's principal value of largest size. A coupling is the size of eQVzz/h, for the isotope's tabulated quadrupole moment Q (Stone, IAEA, INDC(NDS)-0833, 2021). A site's number counts its element's sites in the structure's order.", "The gradients are those of the magnetic state, whose order, uneven filling of the orbitals or slight distortion can give a site a gradient or an asymmetry that the structure's symmetry forbids. Where it makes a site's atoms differ, the largest is given. An NQR line leaves out the hyperfine field of that order, which would split it.", "The remaining notes are on the crystal's structure and ground state.", "In our tests on five chlorides and bromides, the gap in r²SCAN with a U was up to 1.5 eV too narrow. We have tested no fluoride, whose gap may be several eV too narrow.", "r²SCAN+U can choose the wrong magnetic order, or give one to a crystal that really has none."], "caution": "The crystal's structure or ground state is in some doubt; see the notes after the results.", "values": {"sites": {"Mn": {"Vzz_1e21_V_per_m2": 6.26, "asymmetry": 0.36, "Vzz_axis": "at 83° to its shortest bond (to F)", "isotope": "55Mn", "quadrupole_coupling_size_MHz": 49.9, "highest_NQR_line_MHz": 14.6}, "O": {"Vzz_1e21_V_per_m2": 17.9, "asymmetry": 0.34, "isotope": "17O", "quadrupole_coupling_size_MHz": 11.1, "highest_NQR_line_MHz": 3.25}, "F1": {"Vzz_1e21_V_per_m2": -7.01, "asymmetry": 0.29}, "F2": {"Vzz_1e21_V_per_m2": 7.32, "asymmetry": 0.48}}}, "structure": {"cell": {"a": 7.673, "b": 4.806, "c": 5.823, "beta": 102.16}, "sites": [["Mn", "4e", 0.1776, 0.016, 0.3871], ["O", "4e", 0.4459, 0.5961, 1.0025], ["F", "4e", 0.0848, 0.6615, 0.1781], ["F", "4e", 0.2469, 0.1535, 0.097]], "relaxed_in": "r²SCAN+U (U = 1.7 eV on Mn)", "starting_structure": "a calculated one from the Alexandria database"}, "ground_state": {"method": "r²SCAN+U", "program": "dft", "energy_above_hull_meV_per_atom": 121, "magnetic_order": "antiferromagnetic"}, "notes_on_the_results": {"notes": ["By Löwdin's projections, Mn's d orbitals hold 5.10 electrons, and dxy + dx²−y² − (dxz + dyz)/2 − dz² is +0.14, with z along the axis of Vzz. These counts move charge from anions to cations, so they compare only between sites with like neighbours, and to about 0.03 electron. A positive imbalance makes Vzz more positive, but uneven p orbitals, which aren't counted, often outweigh it.", "The remaining notes are on the crystal's structure and ground state.", "The crystal holds O₂ or O₃ units that are hardly reduced. They gain from oxygen's fitted energy without having reacted, so it looks more stable than it is.", "Against the structure on which the magnetic orders were first compared, the lowest one's relaxation strains the crystal by up to 1.0%."]}, "run_times": {"this_property": ["r²SCAN+U single point with electric field gradients (16 atoms, 200 k-points, spin-polarised): 2.2 min on 4 vCPUs (Intel Xeon).", "r²SCAN+U single point (16 atoms, 200 k-points, spin-polarised): 3.9 min on 4 vCPUs (Intel Xeon).", "Together these used 24 vCPU-minutes."]}}